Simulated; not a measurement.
{"material": "amorphous SiO₂/largely crystalline HfO₂ with an oxide layer of 50% Pb and 50% Ti", "family": "dipole layers between amorphous silica and largely crystalline hafnia", "design": {"dopant": "Ti", "codopant": "Pb", "share": 50}, "added_cations_1e14_per_cm2": {"Pb": 3.63, "Ti": 3.63}, "method": "Learned potentials made this structure. NEP89 quenched the two films, and PET-MAD relaxed them, and then, with every mass set to 25 u, melted the middle of the stack at 5000 K, held it at 3200 K for 4.5 ps, cooled it to 1400 K in 9 ps and then to 100 K, and relaxed it. r²SCAN at 500 eV (PAW, Γ point, dipole correction) then relaxed it for up to 12 steps, towards 0.12 eV/Å. Atoms tagged 0 stayed where the potentials put them, and those tagged 2 moved as one body. The undoped stacks' and crystalline oxides' values were calculated beforehand in the DFT code, with the same PAW files. A threshold shift is the vacuum step of a blank, which is the same stack with a layer of HfO₂, less this stack's.", "check_against_measurements": "This method missed its check: for six elements, differences between mean shifts were 0.32 V off, where 0.25 was allowed and predicting no change gives 0.44. That supports a large change's direction, and not its size. The other quantities are unchecked. No measured shift was compared for Pb. Measured with Ti alone, in other stacks: about +0.25 V for 1 nm of its oxide (Maeng et al., Applied Physics Letters 96, 082905, 2010).", "limits": "There is no silicon channel, gate metal or fixed charge, and the layer was put at the interface by hand. The potentials have no explicit long-range electrostatics. PET-MAD's energies favour large dipoles more than r²SCAN's do, so it probably exaggerates differences between layers. The slab's free faces can set its gap. The melt's height is fixed by an assumed volume for each oxide, which the added thickness mostly repeats.", "note": "This is one small glass. Its step scatters from glass to glass by 0.6 to 1.2 V, depending on the layer, so only the mean of many is a prediction. A state's shares are as the DFT code divides it among the atoms, and another division would give other shares.", "zero_of_the_shifts": "The blank only adds HfO₂ to HfO₂, which should shift nothing, yet its vacuum step lies 0.26 ± 0.05 V from that of the stack with no layer, for an unknown cause. So the zero of these shifts is unsure by about that much, and those from the blank were mostly more negative than the measured ones.", "threshold_shift_of_all_cells_V": {"mean": -0.456, "standard_error": 0.061, "cells": 127, "mean_from_the_stack_with_no_layer": -0.196}, "r2SCAN": {"vacuum_step_hafnia_less_silica_eV": -0.646, "slab_gap_eV": 3.179, "highest_filled_state_shares": {"O": 0.78, "Si": 0.0, "Hf": 0.04, "Ti": 0.0, "Pb": 0.17}, "lowest_empty_state_shares": {"O": 0.19, "Si": 0.01, "Hf": 0.01, "Ti": 0.78, "Pb": 0.0}, "threshold_shift_V": -0.644, "largest_force_left_eV_per_angstrom": 0.059, "dopants": {"Pb": {"effective_coordination_number": 4.14, "oxygen_bond_angstrom": 2.378, "share_of_its_oxygens_on_Si": 0.47, "share_of_its_oxygens_on_Hf": 0.47}, "Ti": {"effective_coordination_number": 4.5, "oxygen_bond_angstrom": 1.87, "share_of_its_oxygens_on_Si": 0.6, "share_of_its_oxygens_on_Hf": 0.27}}, "Si_O_Si_bridges": 39, "oxygens_on_one_Si": 17, "O_O_bonds": 0}, "structure_from_the_learned_potentials": {"cell_angstrom": [10.5, 10.5, 29.0], "elements": "O Si O Si O O O Si Si Si Si O O O O O O O Si O O O O O O O O Si Si O O O Si Si Si Si O O O O O Si O Si Si O O Si O O O Si Si Si O O Si O O O O O O O O O O Si Si O O Si O O O Hf Hf O O O O Hf Hf O O Hf O O O Hf Hf O Hf O O O O O O Hf Hf Hf O Hf Hf O O O O O O O O O Hf Hf Hf O O O O Hf Hf O O O Hf O O Hf O Hf Hf O Hf O O O O Hf O O O O O O O O Ti O O O Ti O O Pb O Pb O O Pb Pb Ti Ti", "tags": "00011100100010000111001100100010110000110000111000011111110011111011111012211122112222122111112111222211121111111112222122222211112121212212222211111111111111111111", "positions_angstrom": [[5.39, 8.342, 5.648], [2.246, 3.444, 5.732], [2.34, 6.485, 7.716], [3.844, 7.596, 10.93], [9.114, 5.192, 10.495], [8.676, 2.556, 16.917], [1.194, 2.421, 5.014], [0.856, 8.887, 6.23], [7.795, 4.45, 9.913], [4.861, 2.137, 6.346], [2.404, 6.354, 6.087], [0.125, 1.775, 7.339], [1.919, 0.262, 13.221], [1.341, 10.381, 5.793], [5.27, 7.155, 7.963], [6.27, 3.005, 6.358], [5.158, 4.375, 8.207], [3.243, 3.745, 9.911], [0.4, 0.598, 10.609], [2.591, 8.675, 14.79], [3.773, 2.955, 5.439], [7.704, 4.504, 8.242], [7.325, 4.057, 15.512], [2.951, 3.982, 12.689], [3.962, 6.274, 5.718], [1.108, 8.76, 7.828], [2.58, 7.627, 9.936], [6.443, 4.4, 7.211], [5.823, 9.786, 6.262], [7.312, 9.922, 5.673], [7.117, 0.493, 9.889], [1.628, 7.661, 5.492], [5.796, 5.574, 11.946], [6.717, 1.765, 10.785], [0.986, 2.712, 8.319], [5.941, 8.342, 8.819], [6.418, 5.698, 6.219], [5.719, 9.681, 7.89], [1.496, 9.936, 10.822], [9.883, 4.428, 15.172], [4.353, 1.982, 7.897], [0.433, 1.247, 5.836], [5.031, 0.62, 5.788], [8.786, 10.09, 6.225], [8.84, 3.229, 15.43], [5.101, 8.293, 10.205], [4.086, 5.909, 11.272], [1.553, 7.498, 8.729], [9.752, 8.802, 5.962], [9.444, 0.815, 5.374], [1.853, 4.984, 5.397], [2.848, 4.606, 11.255], [0.111, 5.228, 9.903], [3.013, 7.186, 15.369], [9.576, 10.215, 10.181], [1.47, 2.643, 14.391], [6.016, 0.511, 13.728], [5.358, 2.438, 10.205], [0.121, 3.906, 8.966], [8.699, 10.322, 7.841], [7.514, 8.486, 9.266], [6.525, 5.259, 10.53], [6.125, 6.91, 12.669], [0.234, 6.698, 9.221], [1.175, 1.667, 9.582], [2.088, 3.343, 7.331], [1.36, 5.191, 10.964], [8.238, 9.979, 9.325], [4.5, 3.146, 9.044], [5.818, 4.237, 12.852], [7.82, 2.938, 10.533], [5.295, 6.881, 6.362], [3.446, 2.749, 18.809], [7.877, 0.614, 23.982], [7.549, 9.364, 22.168], [5.173, 6.014, 19.735], [5.404, 9.396, 19.741], [6.394, 9.763, 18.107], [10.318, 0.619, 23.931], [5.021, 9.37, 21.972], [1.025, 7.831, 20.312], [1.971, 4.115, 18.497], [1.187, 4.114, 22.457], [2.626, 4.113, 23.984], [5.068, 7.619, 23.93], [9.023, 5.864, 23.557], [1.062, 0.691, 20.297], [7.877, 4.114, 23.986], [2.3, 2.364, 22.169], [2.388, 0.888, 18.411], [0.126, 5.819, 16.373], [4.569, 7.034, 15.486], [10.247, 9.262, 16.572], [6.36, 0.671, 20.38], [2.627, 0.613, 23.983], [10.115, 7.586, 15.603], [6.183, 5.573, 18.142], [3.954, 0.368, 19.533], [7.549, 2.366, 22.17], [3.772, 5.864, 23.558], [3.773, 9.363, 23.557], [6.437, 4.116, 22.458], [10.48, 1.376, 11.972], [10.142, 2.43, 19.87], [10.416, 9.528, 19.818], [2.299, 9.364, 22.169], [2.128, 7.193, 16.763], [6.337, 7.604, 20.35], [8.618, 10.266, 16.422], [1.002, 3.916, 20.307], [8.667, 3.703, 19.496], [0.739, 5.861, 18.42], [0.656, 0.087, 15.263], [9.102, 0.649, 19.322], [5.152, 2.236, 19.804], [1.186, 0.614, 22.458], [9.023, 2.365, 23.559], [10.318, 4.12, 23.927], [10.272, 2.371, 21.973], [5.864, 4.106, 20.315], [7.878, 7.614, 23.983], [1.187, 7.614, 22.455], [9.022, 9.364, 23.558], [2.627, 7.613, 23.981], [10.271, 9.373, 21.972], [10.271, 5.873, 21.972], [2.222, 7.355, 18.749], [1.797, 4.409, 16.478], [6.374, 2.324, 18.175], [7.51, 4.116, 17.893], [2.299, 5.863, 22.169], [7.698, 0.703, 17.854], [6.437, 7.614, 22.457], [0.887, 2.322, 18.242], [6.436, 0.614, 22.457], [6.25, 1.781, 14.739], [7.55, 5.863, 22.171], [10.318, 7.619, 23.928], [3.249, 5.579, 19.171], [3.772, 2.363, 23.559], [5.022, 2.37, 21.975], [5.067, 4.118, 23.93], [5.068, 0.616, 23.929], [5.021, 5.873, 21.974], [2.202, 6.041, 14.479], [6.808, 9.689, 13.977], [4.046, 7.955, 19.233], [3.431, 8.441, 12.204], [2.771, 10.484, 14.892], [3.047, 0.638, 16.563], [9.504, 8.51, 18.406], [4.192, 3.778, 15.206], [0.319, 1.404, 13.835], [6.358, 1.223, 12.256], [9.157, 2.098, 14.327], [9.264, 6.272, 19.637], [1.323, 9.556, 18.199], [6.666, 7.612, 14.804], [8.919, 5.475, 17.391], [4.379, 0.3, 13.872], [1.211, 8.549, 12.712], [3.492, 0.318, 11.581], [5.838, 3.507, 14.547], [2.5, 4.147, 14.662]]}, "structure_after_r2SCAN": {"cell_angstrom": [10.5, 10.5, 29.0], "elements": "O Si O Si O O O Si Si Si Si O O O O O O O Si O O O O O O O O Si Si O O O Si Si Si Si O O O O O Si O Si Si O O Si O O O Si Si Si O O Si O O O O O O O O O O Si Si O O Si O O O Hf Hf O O O O Hf Hf O O Hf O O O Hf Hf O Hf O O O O O O Hf Hf Hf O Hf Hf O O O O O O O O O Hf Hf Hf O O O O Hf Hf O O O Hf O O Hf O Hf Hf O Hf O O O O Hf O O O O O O O O Ti O O O Ti O O Pb O Pb O O Pb Pb Ti Ti", "tags": "00011100100010000111001100100010110000110000111000011111110011111011111012211122112222122111112111222211121111111112222122222211112121212212222211111111111111111111", "positions_angstrom": [[5.39, 8.342, 5.648], [2.246, 3.444, 5.732], [2.34, 6.485, 7.716], [3.84, 7.642, 10.922], [9.133, 5.225, 10.496], [8.947, 2.921, 16.849], [1.194, 2.421, 5.014], [0.856, 8.887, 6.23], [7.818, 4.489, 9.9], [4.861, 2.137, 6.346], [2.404, 6.354, 6.087], [0.125, 1.775, 7.339], [2.039, 0.453, 13.127], [1.341, 10.381, 5.793], [5.27, 7.155, 7.963], [6.27, 3.005, 6.358], [5.158, 4.375, 8.207], [3.258, 3.758, 9.898], [0.416, 0.636, 10.607], [2.814, 8.937, 14.715], [3.773, 2.955, 5.439], [7.704, 4.504, 8.242], [7.523, 4.313, 15.395], [3.059, 4.097, 12.66], [3.962, 6.274, 5.718], [1.108, 8.76, 7.828], [2.576, 7.654, 9.93], [6.443, 4.4, 7.211], [5.823, 9.786, 6.262], [7.312, 9.922, 5.673], [7.104, 0.521, 9.852], [1.628, 7.661, 5.492], [5.837, 5.665, 11.897], [6.771, 1.814, 10.746], [0.986, 2.712, 8.319], [5.941, 8.342, 8.819], [6.418, 5.698, 6.219], [5.719, 9.681, 7.89], [1.489, 9.956, 10.82], [10.099, 4.755, 15.036], [4.353, 1.982, 7.897], [0.433, 1.247, 5.836], [5.031, 0.62, 5.788], [8.786, 10.09, 6.225], [9.065, 3.553, 15.34], [5.085, 8.344, 10.184], [4.115, 5.966, 11.218], [1.553, 7.498, 8.729], [9.752, 8.802, 5.962], [9.444, 0.815, 5.374], [1.853, 4.984, 5.397], [2.892, 4.663, 11.214], [0.127, 5.234, 9.898], [3.238, 7.433, 15.244], [9.566, 10.28, 10.194], [1.658, 2.825, 14.38], [6.12, 0.687, 13.712], [5.395, 2.479, 10.197], [0.121, 3.906, 8.966], [8.699, 10.322, 7.841], [7.514, 8.502, 9.274], [6.548, 5.317, 10.48], [6.14, 7.03, 12.572], [0.233, 6.692, 9.194], [1.216, 1.671, 9.562], [2.088, 3.343, 7.331], [1.386, 5.206, 10.942], [8.239, 9.999, 9.332], [4.51, 3.148, 9.041], [5.914, 4.34, 12.813], [7.872, 2.975, 10.485], [5.295, 6.881, 6.362], [3.739, 3.096, 18.67], [8.219, 0.989, 23.843], [7.89, 9.739, 22.03], [5.476, 6.398, 19.589], [5.695, 9.753, 19.605], [6.636, 10.135, 17.955], [10.659, 0.994, 23.792], [5.362, 9.745, 21.833], [1.354, 8.193, 20.182], [2.268, 4.466, 18.394], [1.528, 4.488, 22.318], [2.968, 4.487, 23.845], [5.409, 7.993, 23.792], [9.364, 6.239, 23.418], [1.383, 1.045, 20.166], [8.218, 4.488, 23.847], [2.641, 2.738, 22.031], [2.674, 1.239, 18.306], [0.354, 6.128, 16.267], [4.788, 7.253, 15.389], [10.453, 9.561, 16.521], [6.681, 1.04, 20.224], [2.969, 0.988, 23.844], [10.354, 7.905, 15.508], [6.456, 5.96, 17.989], [4.246, 0.735, 19.428], [7.891, 2.74, 22.031], [4.113, 6.238, 23.42], [4.114, 9.737, 23.418], [6.778, 4.49, 22.32], [10.53, 1.479, 11.935], [10.45, 2.777, 19.749], [10.723, 9.885, 19.708], [2.641, 9.739, 22.03], [2.368, 7.45, 16.64], [6.654, 7.978, 20.206], [8.869, 10.616, 16.338], [1.318, 4.27, 20.18], [8.974, 4.055, 19.421], [1.002, 6.2, 18.316], [0.863, 0.348, 15.192], [9.412, 1.002, 19.203], [5.437, 2.594, 19.678], [1.527, 0.989, 22.319], [9.364, 2.739, 23.42], [10.659, 4.494, 23.789], [10.613, 2.746, 21.834], [6.211, 4.474, 20.138], [8.219, 7.988, 23.844], [1.528, 7.989, 22.316], [9.364, 9.738, 23.419], [2.968, 7.987, 23.843], [10.612, 9.748, 21.833], [10.612, 6.248, 21.833], [2.519, 7.694, 18.613], [1.998, 4.709, 16.372], [6.63, 2.678, 18.038], [7.758, 4.461, 17.856], [2.641, 6.237, 22.03], [7.961, 1.06, 17.77], [6.778, 7.989, 22.319], [1.182, 2.673, 18.125], [6.778, 0.988, 22.318], [6.407, 1.941, 14.736], [7.891, 6.238, 22.032], [10.66, 7.994, 23.789], [3.549, 5.936, 19.034], [4.114, 2.738, 23.42], [5.363, 2.744, 21.836], [5.408, 4.493, 23.791], [5.409, 0.99, 23.791], [5.362, 6.247, 21.835], [2.435, 6.289, 14.348], [6.835, 9.824, 13.985], [4.342, 8.315, 19.078], [3.44, 8.501, 12.187], [2.925, 10.754, 14.813], [3.28, 0.941, 16.45], [9.752, 8.837, 18.35], [4.363, 3.993, 15.174], [0.478, 1.624, 13.778], [6.514, 1.339, 12.244], [9.35, 2.389, 14.264], [9.555, 6.612, 19.548], [1.572, 9.901, 18.067], [6.843, 7.728, 14.676], [9.167, 5.789, 17.286], [4.48, 0.575, 13.752], [1.223, 8.701, 12.798], [3.553, 0.329, 11.467], [6.01, 3.676, 14.531], [2.673, 4.364, 14.605]]}, "run_times": ["melt and quench of 2 cells with the learned potential PET-MAD, 64 runs (164 atoms): 3,334 to 6,077 s each on 4 vCPUs (AMD EPYC).", "r²SCAN relaxation, 127 runs (164 atoms): 115 to 1,108 s each on 16 vCPUs (AMD EPYC, Intel Xeon).", "HSE06 single point, 4 runs (164 atoms): 477 to 693 s each on 16 vCPUs (AMD EPYC)."]}